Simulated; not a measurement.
{"formula": "Ca2YRuO6", "space_group": "P2_1/c", "property": "electronic permittivity and Born charges", "method": {"name": "HSE06 perturbation theory, with the ions held, on the structure from r²SCAN, in its magnetic order and averaged over that order's domains", "program": "dft", "known_error": "In our tests of HSE06 on 15 magnetic insulators, beside four in which it gave no value or didn't finish, the electronic permittivity was typically 6% from the measured one, and no crystal's mean error was much over 10%, except in two compounds of Eu, whose values were 20 and 51% too high, but no tested crystal had a moment on a 4d or 5d metal."}, "notes": ["The indices and the reflectance, at normal incidence, hold well below the gap and above the vibrations, and the polarisability is by Clausius and Mossotti's relation. A single permittivity is a mean over directions, and the single index and the reflectance follow from the mean electronic permittivity. The principal indices are listed lowest first, and the birefringence is their spread.", "Tensors have x along a and y in the plane of a and b, and a Born tensor is that of the atom at its site's listed position, with a row for each direction of the field. An element's sites are numbered in the structure's order.", "The structure's stability wasn't tested in HSE06.", "The remaining notes are on the crystal's structure and ground state.", "r²SCAN can choose the wrong magnetic order, or give one to a crystal that really has none."], "caution": "Some of these results are doubtful; see the notes after them.", "values": {"electronic_permittivity": 4.81, "refractive_index": 2.19, "principal_refractive_indices": [2.169, 2.195, 2.216], "birefringence": 0.047, "reflectance_below_the_gap": 0.14, "electronic_polarisability_Å3_per_formula_unit": 17.0, "electronic_permittivity_tensor": [[4.77, 0, -0.06], [0, 4.91, 0], [-0.06, 0, 4.75]], "born_charges_e": [{"site": "Ca", "mean": 2.42, "tensor": [[2.45, -0.12, -0.17], [-0.23, 2.44, 0.11], [0.08, 0.28, 2.36]]}, {"site": "Y", "mean": 4.87, "tensor": [[4.77, -0.62, 0.9], [0.5, 5.06, 0.06], [-0.75, 0.38, 4.78]]}, {"site": "Ru", "mean": 6.15, "tensor": [[6.16, -0.35, -0.47], [0.14, 6.22, -0.12], [0.23, -0.12, 6.09]]}, {"site": "O1", "mean": -2.63, "tensor": [[-1.92, 0, -0.54], [-0.14, -1.62, 0.26], [-0.47, 0.2, -4.36]]}, {"site": "O2", "mean": -2.65, "tensor": [[-3.35, 1.42, 0.25], [1.37, -2.9, -0.15], [0.34, -0.13, -1.69]]}, {"site": "O3", "mean": -2.65, "tensor": [[-2.64, -1.32, 0.24], [-1.38, -3.56, 0.44], [0.31, 0.49, -1.74]]}]}, "structure": {"cell": {"a": 5.54, "b": 5.765, "c": 9.664, "beta": 124.46}, "sites": [["Ca", "4e", 0.2653, 0.0569, 0.7486], ["Y", "2a", 0, 0, 0], ["Ru", "2d", 0.5, 0, 0.5], ["O", "4e", 0.159, 0.0442, 0.2686], ["O", "4e", 0.269, 0.6851, 0.0539], ["O", "4e", 0.3838, 0.2178, 0.0624]], "relaxed_in": "r²SCAN", "starting_structure": "a calculated one from the Alexandria database"}, "ground_state": {"method": "r²SCAN", "program": "dft", "energy_above_hull_meV_per_atom": 8, "magnetic_order": "antiferromagnetic"}, "notes_on_the_results": {"notes": ["Where the gap without exact exchange is narrow or closed, as it is here, HSE06's electronic permittivity can be far off.", "The remaining notes are on the crystal's structure and ground state.", "Without a U, the gap in r²SCAN of a compound with moments on an open d shell can be several times too narrow.", "The ground state leaves out spin–orbit coupling, which is strong on Ru, and can change or remove the moments, and with them the order and any gap."]}, "run_times": {"this_property": ["HSE06 single point (40 atoms, 16 k-points, spin-polarised): 3.3 min on 16 vCPUs (Intel Xeon).", "HSE06 DFPT permittivity and Born charges with their ground state (40 atoms, 16 k-points, further k-points of its own for the field's response, spin-polarised): 49 min on 32 vCPUs (Intel Xeon).", "Together these used 27 vCPU-hours."]}}